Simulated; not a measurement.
{"material": "amorphous Si₆₁N₃₉ at 2.618 g/cm³", "family": "covalent amorphous films", "design": {"base": "Si", "second": "N", "second_percent": 39, "third": null, "third_percent": 0, "fourth": null, "fourth_percent": 0, "packing": 96}, "nominal_atomic_percent": {"N": 39.0, "Si": 61.0}, "method": "One cell of this glass, which learned potentials quenched from the melt and DFT then relaxed. One cell's values scatter about the glass's. Springs hindered gas molecules from forming while it was hot, and where there is Si they also hinder any O from bonding to C or H. The density is an input. So fast a quench leaves far more dangling bonds than a real film has, and the composition may really crystallise or unmix. VASP then calculated the cells in r²SCAN+rVV10 at one k-point, without spin. A cell counts as relaxed if no force is over 0.15 eV/Å. A learned potential proposes how the ions follow a strain or a field, and directions in which it slides are pinned. That can leave one cell's modulus a fifth too high. The moduli are Voigt's averages, an upper bound. Neighbours are counted within 0.4 Å of the sum of their covalent radii but not across four-membered rings, and their means are over the atoms other than hydrogen. The mean bond length averages each kind of bond's median, and leaves out bonds to hydrogen. The formation energy is from the elements' crystals and molecules, whose runs had their own cutoff and k-meshes, with no correction. The electrons' responses are plain r²SCAN's. The spectrum is of independent electrons on a finer mesh, with the empty bands raised by HSE06's shift. The index is at 633 nm, from ε∞ in a finite field, with that spectrum's dispersion. A defect's absorption can pull a cell's index below √ε∞.", "check_against_measurements": {"summary": "Against measurements on deposited films, at their measured densities, this method's mean error, and its root-mean-square error in a change, were: Young's modulus 15% high and 31% (9 cases, and 4 with no value); index 31% high and 76% (10 cases, and 7 with no value); dielectric constant κ 4% low and 23% (13 cases, and 1 with no value). Over amorphous materials of all sorts, they were 1% high and 2% for 50 bond lengths, and 1% high and 13% for 53 coordination numbers. The index did no better than predicting no change. No formation energy or thermal conductivity was compared.", "properties": {"Young's modulus": {"bar": "missed, with an error in a change of 31%, against a bar of 22% and 143% for predicting no change", "least_change_taken_as_resolved": "37%"}, "dielectric constant κ": {"bar": "missed, with an error in a change of 23%, against a bar of 15% and 40% for predicting no change", "least_change_taken_as_resolved": "27%"}, "mean bond length": {"bar": "missed, with an error in a change of 2.7% among films, against a bar of 2% and 22% for predicting no change", "least_change_taken_as_resolved": "4%"}, "mean coordination number": {"bar": "missed, with an error in a change of 13% (15% among films), against a bar of 10% and 69% for predicting no change", "least_change_taken_as_resolved": "17%"}}, "failed": {"refractive index": "an error in a change of 76%, against a bar of 3.5% and 18% for predicting no change"}}, "atoms_in_the_cell": {"N": 40, "Si": 62}, "density_g_per_cm3": 2.618, "youngs_modulus_gpa": 179.714, "mean_coordination": 3.569, "mean_bond_length_angstrom": 1.974, "formation_energy_ev_per_atom": -0.57, "pressure_gpa": -4.503, "static_dielectric_constant": 11.887, "refractive_index": 3.161, "bulk_modulus_gpa": 110.428, "shear_modulus_gpa": 73.128, "electronic_dielectric_constant": 8.23, "hse06_gap_between_levels_at_gamma_ev": 0.916, "failures": [], "structure_from_the_learned_potential": {"cubic_cell_side_angstrom": 11.344, "positions_angstrom": {"N": [[7.821, 4.813, 2.255], [5.698, 10.039, 5.076], [5.61, 4.965, 7.026], [1.754, 2.445, 7.232], [5.836, 3.826, 3.819], [11.024, 1.779, 4.449], [8.222, 5.078, 10.892], [5.207, 1.152, 3.926], [10.43, 0.595, 10.707], [6.7, 2.47, 6.196], [5.098, 11.184, 1.118], [6.155, 7.511, 6.028], [0.835, 8.238, 1.885], [7.804, 8.589, 3.933], [3.463, 10.43, 3.194], [0.775, 11.044, 1.748], [5.839, 6.288, 0.474], [1.079, 6.163, 3.898], [0.561, 5.402, 1.262], [7.949, 11.067, 0.11], [7.687, 4.051, 8.634], [8.863, 0.266, 8.434], [3.321, 0.277, 5.812], [8.233, 2.407, 3.893], [9.733, 1.07, 1.963], [9.914, 6.765, 2.763], [9.667, 9.616, 2.127], [7.32, 11.019, 2.825], [7.761, 7.534, 1.301], [9.018, 9.229, 9.709], [0.628, 2.482, 0.83], [6.693, 2.151, 1.695], [10.286, 3.813, 2.753], [3.686, 5.299, 4.573], [4.078, 3.004, 5.902], [7.083, 9.552, 7.69], [7.304, 6.924, 8.611], [1.704, 3.537, 3.168], [6.327, 8.987, 10.566], [8.084, 11.313, 5.574]], "Si": [[10.395, 2.373, 6.04], [0.484, 3.822, 1.972], [0.57, 10.556, 7.989], [4.688, 2.367, 8.943], [9.265, 5.168, 3.191], [6.149, 8.017, 0.687], [4.783, 11.294, 9.132], [2.301, 10.317, 6.424], [7.475, 5.838, 0.897], [2.172, 8.555, 0.763], [2.012, 4.776, 4.339], [7.301, 10.234, 4.361], [0.302, 6.677, 2.43], [0.942, 3.937, 6.575], [4.216, 9.59, 1.757], [10.55, 8.564, 9.229], [5.792, 9.094, 6.556], [3.937, 9.376, 7.806], [10.293, 2.237, 9.832], [4.429, 5.368, 0.947], [8.4, 10.539, 7.128], [8.151, 3.406, 10.24], [10.563, 6.241, 8.967], [4.393, 11.08, 4.56], [5.022, 5.364, 3.456], [2.629, 0.157, 10.035], [0.636, 9.386, 4.969], [10.316, 6.8, 6.597], [0.812, 5.483, 10.836], [6.478, 2.145, 11.276], [0.969, 7.078, 5.41], [8.58, 5.655, 5.484], [9.074, 10.971, 10.1], [6.364, 3.478, 7.624], [6.766, 6.255, 7.017], [2.841, 6.614, 10.985], [4.406, 3.121, 11.231], [6.048, 0.761, 2.434], [7.392, 8.622, 9.168], [10.438, 1.021, 7.915], [1.381, 9.355, 9.968], [1.423, 1.987, 4.01], [8.672, 11.042, 1.74], [0.04, 9.665, 2.518], [11.124, 0.929, 0.933], [8.806, 8.137, 2.527], [9.817, 2.209, 3.258], [8.142, 1.791, 5.529], [8.292, 5.639, 9.251], [5.442, 2.592, 4.953], [2.731, 1.93, 5.898], [7.159, 3.335, 2.857], [2.268, 0.319, 2.521], [2.179, 5.943, 7.186], [4.053, 4.789, 6.223], [2.367, 2.277, 8.867], [2.762, 7.647, 8.853], [6.223, 10.8, 10.971], [10.309, 9.209, 6.691], [6.956, 7.144, 4.522], [3.585, 1.003, 0.679], [0.916, 3.196, 10.508]]}}, "structure_relaxed_by_dft": {"cubic_cell_side_angstrom": 11.344, "positions_angstrom": {"N": [[7.838, 4.823, 2.264], [5.69, 10.02, 5.065], [5.596, 4.95, 7.026], [1.77, 2.46, 7.251], [5.841, 3.83, 3.801], [11.022, 1.784, 4.448], [8.232, 5.046, 10.881], [5.227, 1.149, 3.937], [10.436, 0.582, 10.713], [6.709, 2.492, 6.183], [5.097, 11.188, 1.125], [6.136, 7.497, 6.016], [0.842, 8.245, 1.861], [7.778, 8.567, 3.905], [3.481, 10.442, 3.196], [0.809, 11.049, 1.739], [5.88, 6.302, 0.47], [1.082, 6.176, 3.892], [0.576, 5.408, 1.261], [7.982, 11.034, 0.121], [7.683, 4.02, 8.639], [8.871, 0.217, 8.439], [3.326, 0.286, 5.821], [8.237, 2.426, 3.884], [9.76, 1.059, 1.965], [9.934, 6.767, 2.771], [9.688, 9.625, 2.148], [7.331, 11.02, 2.825], [7.825, 7.541, 1.26], [9.006, 9.191, 9.698], [0.639, 2.482, 0.828], [6.716, 2.137, 1.683], [10.29, 3.808, 2.737], [3.696, 5.326, 4.577], [4.073, 3.01, 5.864], [7.071, 9.529, 7.668], [7.299, 6.898, 8.601], [1.692, 3.534, 3.187], [6.334, 9.007, 10.554], [8.05, 11.32, 5.569]], "Si": [[10.406, 2.332, 6.049], [0.492, 3.825, 1.964], [0.506, 10.455, 7.949], [4.708, 2.326, 8.918], [9.285, 5.168, 3.215], [6.215, 8.03, 0.652], [4.73, 11.263, 9.124], [2.261, 10.335, 6.408], [7.519, 5.832, 0.887], [2.164, 8.596, 0.716], [2.016, 4.795, 4.335], [7.295, 10.224, 4.349], [0.316, 6.691, 2.417], [0.952, 3.932, 6.578], [4.235, 9.625, 1.749], [10.468, 8.328, 9.901], [5.757, 9.081, 6.55], [3.888, 9.364, 7.794], [10.272, 2.219, 9.84], [4.457, 5.395, 0.907], [8.399, 10.513, 7.11], [8.131, 3.361, 10.246], [10.529, 6.199, 8.983], [4.402, 11.08, 4.567], [5.029, 5.359, 3.449], [2.602, 0.198, 10.092], [0.629, 9.444, 4.885], [10.311, 6.939, 6.619], [0.825, 5.47, 10.838], [6.449, 2.118, 11.272], [0.945, 7.126, 5.38], [8.593, 5.72, 5.487], [9.09, 10.946, 10.107], [6.359, 3.465, 7.629], [6.741, 6.248, 7.013], [2.842, 6.632, 10.992], [4.414, 3.159, 11.209], [6.059, 0.76, 2.44], [7.365, 8.606, 9.152], [10.461, 0.986, 7.93], [1.318, 9.437, 9.971], [1.415, 1.992, 4.027], [8.682, 11.042, 1.74], [0.068, 9.675, 2.519], [11.147, 0.925, 0.927], [8.831, 8.137, 2.521], [9.816, 2.209, 3.245], [8.138, 1.787, 5.515], [8.292, 5.602, 9.232], [5.452, 2.595, 4.939], [2.739, 1.928, 5.914], [7.165, 3.335, 2.834], [2.3, 0.342, 2.508], [2.146, 5.972, 7.15], [4.041, 4.766, 6.225], [2.386, 2.279, 8.893], [2.692, 7.649, 8.882], [6.232, 10.927, 10.946], [10.319, 9.282, 6.568], [6.909, 7.13, 4.488], [3.606, 1.058, 0.676], [0.901, 3.182, 10.495]]}}, "run_times": ["melt and quenches on learned NEPs in LAMMPS, and an anneal on PET-MAD-S 1.6, 6 runs (98 to 102 atoms): 2,502 to 2,880 s each on 4 vCPUs (Intel Xeon).", "r²SCAN+rVV10 relaxation in VASP, 6 runs (98 to 102 atoms): 345 to 908 s each on 16 vCPUs (AMD EPYC, Intel Xeon).", "r²SCAN response to a field in VASP, 4 runs (98 to 102 atoms): 1,590 to 2,392 s each on 16 vCPUs (AMD EPYC).", "r²SCAN+rVV10 force constants in VASP, 4 runs (98 to 102 atoms): 433 to 592 s each on 16 vCPUs (AMD EPYC, Intel Xeon).", "r²SCAN+rVV10 elastic constants in VASP, 6 runs (98 to 102 atoms): 695 to 1,142 s each on 16 vCPUs (AMD EPYC).", "HSE06 levels in VASP, 4 runs (98 to 102 atoms): 93 to 128 s each on 16 vCPUs (AMD EPYC).", "r²SCAN optical spectrum in VASP, 4 runs (98 to 102 atoms): 285 to 716 s each on 16 vCPUs (AMD EPYC, Intel Xeon)."]}